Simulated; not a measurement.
{"material": "RuAl(110) on MgO(110) (rock salt structure)", "family": "metal films on oxides and halides", "design": {"metal": "RuAl(110)", "substrate": "MgO(110)"}, "interface": "RuAl(110) on MgO(110) (rock salt structure)", "metal_structure": "caesium chloride", "model": "A clean film on a clean face, at 0 K. It is strained to a common cell with at least six of its atoms to a layer, and never to a smaller one or a multiple of that, even where the two lattices match, so it usually meets the face at many different sites. The work of adhesion is the work to part them, or twice the metal's surface energy if that is less. The contact angle follows from it by the Young–Dupré equation.", "method": "r²SCAN+rVV10 with PAW at 450 eV, in the DFT code. The learned potential PET-MAD searched for the face's reconstruction and the film's placing, and DFT relaxed the lowest that it found, with the ceramic's lower half held and the film's outer layers rigid. There is no dipole correction. Each material's crystal and surface energy, and an insulator's band edges, were calculated once beforehand, and aren't among this design's timed runs.", "check_against_measurements": {"summary": "The work of adhesion was compared with published wetting, mostly read at second hand (Harding 1970, Ogino 1973, Li 1992, Gladkikh 2015, and others). Nearly all is of liquid drops, whose works were divided by 0.78, the median ratio of the liquids' measured tensions to the calculated surface energies. On 46 pairs, changes were 0.73 J/m² off, against 0.84 for predicting none, but changes of substrate alone were no better than predicting none, and Fe, Co and Ni on silica came out about 1 J/m² too low. So the least change is supported only for a change of metal. A single contact angle, fitted to all pairs, does better, at 0.60. Pairs that reacted in the laboratory were left out, though some are allowed here, such as Ti on MgO. The angle was not scored, and the height and the barrier are unchecked. Three pairs that were found later, on Y₂O₃ and BaTiO₃, were missed by 0.4 to 0.6 J/m², and leave those figures nearly as they are. Only 16 of the listed crystals were compared, so the rest are unchecked, as are films of Sb, Bi and compounds.", "properties": {"work of adhesion": {"bar": "missed, with an error in a change of 0.73 J/m² where at most 0.45 was allowed, and 73% of signs right where 80% were needed", "least_change_taken_as_resolved": "0.8 J/m²"}}, "failed": {"a work of adhesion's change between two substrates": "an error in a change of 0.68 J/m², against a bar of 0.45 and 0.60 for predicting no change"}}, "warnings": ["The film is perfectly ordered, and none of its elements is let gather at a face. Its contact angle is only formal."], "work_of_adhesion_J_per_m2": 2.23, "work_to_part_J_per_m2": 2.23, "work_to_part_before_sides_relax_J_per_m2": 2.92, "work_to_part_by_PET_MAD_J_per_m2": 1.9, "given_back_as_sides_relax_J_per_m2": {"film": 0.58, "ceramic": 0.1}, "contact_angle_degrees": 100, "metal_surface_energy_J_per_m2": 2.7, "ceramic_surface_energy_mean_of_both_faces_J_per_m2": 2.67, "first_layer_above_highest_ceramic_atom_angstrom": 2.21, "first_layer_to_nearest_ceramic_atom": {"Al–O": {"least_angstrom": 1.88, "mean_angstrom": 2.44, "film_atoms": 3, "film_atoms_near_the_least": 2, "near_means_within_angstrom": 0.35}, "Al–Mg": {"least_angstrom": 2.69, "mean_angstrom": 2.77, "film_atoms": 3, "film_atoms_near_the_least": 3, "near_means_within_angstrom": 0.35}, "Ru–O": {"least_angstrom": 2.2, "mean_angstrom": 2.92, "film_atoms": 3, "film_atoms_near_the_least": 1, "near_means_within_angstrom": 0.35}, "Ru–Mg": {"least_angstrom": 2.85, "mean_angstrom": 2.87, "film_atoms": 3, "film_atoms_near_the_least": 3, "near_means_within_angstrom": 0.35}}, "in_the_top_angstrom_of_a_cell_of_the_bare_face": "1 O and 1 Mg", "area_angstrom2": 37.3, "film_principal_strains": [-0.0036, -0.0036], "angle_as_laid_between_film_shortest_in_plane_bond_and_face_shortest_repeat_degrees": 15.8, "k_mesh": [5, 4, 1], "electron_barrier_with_HSE06_edges_eV": 2.82, "ceramic_HSE06_gap_on_its_mesh_eV": 6.61, "barrier_range_over_the_middle_atoms_eV": 0.28, "barrier_definition": "The bulk's HSE06 conduction edge, lined up on the electrostatic potential at the slab's middle atoms, less the slab's r²SCAN+rVV10 Fermi level. The range is the span of those atoms' line-ups. That span is between single sites of a thin, relaxed slab, and isn't the mean's error. In 173 test designs the innermost atoms alone moved the mean by at most about 0.25 eV.", "bulk_HSE06_and_r2SCAN_edges_seconds_on_16_CPUs": 3, "crystals": ["RuAl is indexed in Pm-3m, with a = 2.977 Å, as DFT relaxed it. It started from the Crystallography Open Database's entry 1527371, which PET-MAD relaxed first."], "structure_relaxed_by_PET_MAD": {"cell_angstrom": [[2.966, 4.195, 0.0], [-5.933, 4.195, 0.0], [0.0, 0.0, 26.973]], "elements": ["O", "O", "O", "Mg", "Mg", "Mg", "O", "O", "O", "Mg", "Mg", "Mg", "O", "O", "O", "Mg", "Mg", "Mg", "O", "O", "O", "Mg", "Mg", "Mg", "O", "O", "O", "Mg", "Mg", "Mg", "O", "O", "O", "Mg", "Mg", "Mg", "Al", "Al", "Al", "Ru", "Ru", "Ru", "Al", "Al", "Al", "Ru", "Ru", "Ru", "Al", "Al", "Al", "Ru", "Ru", "Ru", "Al", "Al", "Al", "Ru", "Ru", "Ru"], "positions_angstrom": [[-2.969, 6.295, 5.5], [-0.003, 2.1, 5.5], [-2.969, 2.1, 5.5], [-2.969, 4.195, 5.569], [2.964, 4.195, 5.569], [-0.002, 4.195, 5.569], [-1.485, 4.196, 6.916], [-4.452, 4.196, 6.916], [1.481, 4.196, 6.916], [-1.484, 6.293, 6.87], [1.482, 2.097, 6.87], [-1.484, 2.097, 6.87], [-2.966, 6.293, 8.44], [-0.0, 2.098, 8.44], [-2.966, 2.098, 8.44], [-2.966, 4.195, 8.44], [0.0, 0.0, 8.44], [-0.0, 4.195, 8.44], [-1.483, 4.196, 9.902], [-4.449, 4.196, 9.915], [1.484, 4.196, 9.915], [-1.484, 6.296, 9.893], [1.484, 2.098, 9.879], [-1.481, 2.094, 9.893], [-2.964, 6.306, 11.402], [0.001, 2.086, 11.401], [0.001, 6.294, 11.435], [-2.963, 4.18, 11.416], [2.968, 4.195, 11.454], [-0.001, 4.211, 11.415], [-1.482, 4.195, 12.767], [-4.403, 4.217, 12.848], [1.44, 4.177, 12.85], [-1.51, 6.226, 12.852], [1.484, 2.1, 12.776], [-1.452, 2.165, 12.851], [-1.884, 12.32, 14.693], [-5.925, 10.494, 15.332], [-1.087, 8.657, 14.693], [-2.773, 6.776, 15.301], [-3.162, 10.008, 15.297], [-4.447, 12.597, 14.95], [-2.957, 8.403, 17.315], [-4.006, 11.249, 17.29], [-4.876, 13.941, 17.297], [-1.474, 10.502, 17.204], [-5.393, 9.062, 17.221], [-6.456, 11.931, 17.217], [-1.968, 11.896, 19.368], [-5.923, 10.497, 19.368], [-0.979, 9.099, 19.368], [-2.462, 7.001, 19.368], [-3.451, 9.798, 19.368], [-4.44, 12.595, 19.368], [-2.957, 8.4, 21.473], [-3.946, 11.196, 21.473], [-4.935, 13.993, 21.473], [-1.474, 10.497, 21.473], [-5.429, 9.099, 21.473], [-6.418, 11.896, 21.473]]}, "structure_relaxed_by_DFT": {"cell_angstrom": [[2.966, 4.195, 0.0], [-5.933, 4.195, 0.0], [0.0, 0.0, 26.973]], "elements": ["O", "O", "O", "Mg", "Mg", "Mg", "O", "O", "O", "Mg", "Mg", "Mg", "O", "O", "O", "Mg", "Mg", "Mg", "O", "O", "O", "Mg", "Mg", "Mg", "O", "O", "O", "Mg", "Mg", "Mg", "O", "O", "O", "Mg", "Mg", "Mg", "Al", "Al", "Al", "Ru", "Ru", "Ru", "Al", "Al", "Al", "Ru", "Ru", "Ru", "Al", "Al", "Al", "Ru", "Ru", "Ru", "Al", "Al", "Al", "Ru", "Ru", "Ru"], "positions_angstrom": [[-2.969, 6.295, 5.5], [-0.003, 2.1, 5.5], [-2.969, 2.1, 5.5], [-2.969, 4.195, 5.569], [2.964, 4.195, 5.569], [-0.002, 4.195, 5.569], [-1.485, 4.196, 6.916], [-4.452, 4.196, 6.916], [1.481, 4.196, 6.916], [-1.484, 6.293, 6.87], [1.482, 2.097, 6.87], [-1.484, 2.097, 6.87], [-2.966, 6.293, 8.44], [0.0, 2.098, 8.44], [-2.966, 2.098, 8.44], [-2.966, 4.195, 8.44], [0.0, 0.0, 8.44], [0.0, 4.195, 8.44], [-1.483, 4.195, 9.893], [-4.449, 4.196, 9.911], [1.483, 4.194, 9.911], [-1.484, 6.296, 9.89], [1.483, 2.098, 9.876], [-1.482, 2.095, 9.89], [-2.965, 6.308, 11.394], [-0.001, 2.083, 11.393], [0.0, 6.293, 11.42], [-2.962, 4.181, 11.401], [2.967, 4.195, 11.446], [-0.004, 4.21, 11.401], [-1.483, 4.196, 12.745], [-4.398, 4.215, 12.84], [1.432, 4.176, 12.837], [-1.512, 6.231, 12.839], [1.483, 2.098, 12.76], [-1.454, 2.16, 12.838], [-1.865, 12.341, 14.672], [-5.931, 10.49, 15.34], [-1.095, 8.641, 14.674], [-2.787, 6.767, 15.326], [-3.141, 10.021, 15.325], [-4.447, 12.588, 14.943], [-2.962, 8.395, 17.344], [-4.03, 11.244, 17.312], [-4.86, 13.932, 17.312], [-1.478, 10.492, 17.171], [-5.394, 9.047, 17.225], [-6.464, 11.934, 17.225], [-1.974, 11.889, 19.362], [-5.929, 10.491, 19.362], [-0.985, 9.092, 19.362], [-2.468, 6.995, 19.362], [-3.457, 9.792, 19.362], [-4.446, 12.588, 19.362], [-2.963, 8.393, 21.467], [-3.952, 11.19, 21.467], [-4.941, 13.987, 21.467], [-1.48, 10.491, 21.467], [-5.435, 9.092, 21.467], [-6.424, 11.889, 21.467]]}, "run_times": ["search of a film's placings with PET-MAD (60 atoms): 32 s on 16 vCPUs (AMD EPYC).", "r²SCAN+rVV10 relaxation of a slab, 5 runs (24 to 60 atoms): 27 to 170 s each on 16 vCPUs (AMD EPYC).", "r²SCAN+rVV10 levels of a slab (60 atoms): 25 s on 16 vCPUs (AMD EPYC)."]}